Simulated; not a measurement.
{"material": "WIr on AlN(000-1)", "family": "contacts to nitride semiconductors", "design": {"semiconductor": "AlN", "face": "(000-1)", "contact": "WIr"}, "name": "WIr on AlN(000-1)", "semiconductor": "AlN", "semiconductor_face": "(000-1)", "contact": "WIr", "contact_structure": "relaxed from COD 1523681", "contact_space_group": "Pmma", "spin": "none, so any magnetic order is left out", "terminating_element": null, "segregated_element": null, "method": "Periodic cells of alternating semiconductor and contact, each with two interfaces and its own orientation of the contact, which takes the strain. The learned potential PET-MAD chose each cell's endings and arrangement. Our DFT code then relaxed all but the semiconductor's middle in r²SCAN (PAW, 480 eV). A barrier joins r²SCAN's Fermi level to the bulk's HSE06 band edges through the electrostatic potential in that middle, with spin–orbit coupling in the valence edge. It is the named face's, and the interface energy is the mean of that face's and the opposite one's. The interface energy is against the bulk semiconductor and the strained contact, whose strain energy is the learned potential's, at the chemical potentials given, which are in the middle of any range that is left free, and against the pure element for any added atoms. That with no reservoir has each cell at the potentials that favour it least, of those that the two crystals allow. A relaxation has settled once its forces are under 0.12 eV/Å and the next step promises under 0.03 eV, or once they are under 0.35 eV/Å and two steps have gained under 0.03 eV.", "check_against_measurements": {"summary": "This method failed its comparison with measurements on such contacts. Against published electron barriers of 13 contacts on GaN and AlN, it was 1.16 eV off (root mean square), though studies of n-type and p-type layers differ by more than that among themselves. Within one study, the difference between two contacts was 1.00 eV off, which is worse than the 0.42 eV of predicting none. AlGaN₂, BN, most compounds and interface energies are unchecked. That comparison came before the search was made to favour stoichiometric faces, and a rerun of most of its cases was still worse than predicting none. The calculated gaps of GaN and AlN are 3.15 and 5.61 eV, against a measured 3.43 (Liu et al., MRS Proceedings) and 6.02 (Physical Review B 82, 075208, 2010). So these values are this method's, and aren't known to be a real contact's.", "properties": {}}, "notes": ["on this polar face the barrier is rough, as the potential's slope in the semiconductor's middle is followed in a straight line to the face", "every interface is clean and at 0 K; the search lets the outer 3 to 4 Å of each crystal mix, which for a reactive metal can take up most or all of the contact, as that may be only 11 Å thick", "the search is short and can miss the lowest arrangement, and the barriers have no image lowering or band bending", "the k-mesh is shifted to leave out the zone's centre, so states at a band's very edge aren't sampled; a negative barrier means that the Fermi level lies in the band, and its size is rough", "VASP supplied the band edges' small steps from the k-mesh to the true extrema, and the spin–orbit shift", "in choosing the cells, any more or less N than a stoichiometric face has was priced at whichever end of the semiconductor's range of chemical potentials favours it least", "the search could add or remove outer atoms, so the element that meets the contact needn't be the one that usually ends this face"], "electron_barrier_eV": 3.0, "hole_barrier_eV": 2.6, "hse06_band_gap_eV": 5.61, "interface_energy_J_per_m2": 2.85, "interface_energy_with_no_reservoir_J_per_m2": 2.98, "values_are": "means over the cells", "cells_without_a_result": 0, "barrier_standard_error_eV": 0.16, "barrier_standard_error_is": "from these cells' scatter", "chemical_potentials_against_the_elements_eV": {"Al": -1.63, "N": -1.63, "W": -0.3, "Ir": -0.3}, "cells": [{"contact_face": "(001)", "contact_strains_percent": [4.6, -2.8], "area_angstrom2": 25.1, "formula": "Al27Ir13N27W11", "electron_barrier_eV": 2.81, "hole_barrier_eV": 2.79, "interface_energy_J_per_m2": 2.5, "rough_electron_barrier_at_the_opposite_face_eV": 2.97, "k_mesh": [6, 6, 1], "largest_force_eV_per_angstrom": 0.037, "relaxation_settled": true, "thickest_mixed_layer_angstrom": 0.0, "contact_atoms": 24, "contact_atoms_over_3.6_angstrom_from_the_semiconductors": 16, "structure_from_the_learned_potential": {"lattice_angstrom": [[4.659, 2.69, 0.0], [-4.659, 2.69, 0.0], [0.315, 0.698, 37.111]], "species": ["W", "W", "Ir", "Ir", "Ir", "Ir", "W", "Ir", "Al", "Al", "Al", "N", "N", "N", "Al", "Al", "Al", "N", "N", "N", "Al", "Al", "Al", "N", "N", "N", "Al", "Al", "Al", "N", "N", "N", "Al", "Al", "Al", "N", "N", "N", "Al", "Al", "Al", "N", "N", "N", "Al", "Al", "Al", "N", "N", "N", "Al", "Al", "Al", "N", "N", "N", "Al", "Al", "Al", "N", "N", "N", "W", "W", "Ir", "Ir", "Ir", "Ir", "W", "W", "W", "W", "Ir", "Ir", "Ir", "Ir", "W", "W"], "cartesian_positions_angstrom": [[-0.165, 2.797, -15.4], [2.157, 1.438, -15.403], [-2.487, 1.435, -14.73], [-0.174, 0.102, -14.716], [-1.338, 3.494, -12.975], [0.97, 2.112, -12.974], [-1.359, 0.785, -12.424], [-3.664, 2.125, -12.415], [1.462, 2.695, -10.351], [-1.604, 2.765, -10.351], [-4.563, 2.633, -10.155], [-1.539, 0.889, -9.839], [-0.034, 3.543, -9.601], [1.572, 0.947, -9.6], [-1.557, 0.899, -7.788], [-0.008, 3.566, -7.722], [1.566, 0.913, -7.72], [-0.011, 0.006, -7.201], [1.57, 2.706, -7.168], [-1.558, 2.666, -7.168], [-1.554, 2.68, -5.26], [-0.005, 0.003, -5.275], [1.561, 2.695, -5.26], [1.55, 0.896, -4.693], [-1.55, 0.894, -4.676], [-0.001, 3.588, -4.693], [1.553, 0.897, -2.781], [-1.553, 0.897, -2.781], [0.0, 3.586, -2.781], [-1.553, 2.69, -2.193], [0.0, 0.0, -2.193], [1.553, 2.69, -2.193], [-1.553, 2.69, -0.294], [0.0, 0.0, -0.294], [1.553, 2.69, -0.294], [1.553, 0.897, 0.294], [-1.553, 0.897, 0.294], [0.0, 3.586, 0.294], [1.553, 0.897, 2.193], [-1.553, 0.897, 2.193], [0.0, 3.586, 2.193], [-1.553, 2.69, 2.781], [0.0, 0.0, 2.781], [1.553, 2.69, 2.781], [-1.552, 2.689, 4.668], [0.002, 0.0, 4.668], [1.553, 2.69, 4.687], [1.555, 0.886, 5.278], [-1.543, 0.9, 5.278], [-0.01, 3.592, 5.28], [-1.533, 0.902, 7.167], [-3.1, 3.567, 7.167], [-0.023, 3.601, 7.17], [1.544, 2.695, 7.685], [-1.552, 2.675, 7.825], [0.013, 0.008, 7.826], [1.534, 2.7, 9.513], [-1.585, 2.641, 9.742], [0.027, 0.053, 9.744], [0.014, 3.578, 10.233], [1.613, 1.008, 10.278], [3.038, 3.479, 10.279], [2.442, 2.178, 12.067], [0.136, 3.506, 12.237], [-2.178, 2.153, 12.871], [0.153, 0.811, 12.871], [-1.026, 4.175, 14.516], [1.333, 2.813, 14.526], [-1.008, 1.474, 15.189], [-3.34, 2.815, 15.195], [0.143, 3.492, 16.902], [2.475, 2.152, 16.917], [0.146, 0.803, 17.603], [-2.182, 2.149, 17.603], [1.311, 2.82, 19.311], [-1.019, 4.163, 19.313], [-1.018, 1.474, 20.017], [-3.35, 2.816, 19.986]]}, "structure_relaxed_in_r2scan": {"lattice_angstrom": [[4.659, 2.69, 0.0], [-4.659, 2.69, 0.0], [0.326, 0.706, 37.141]], "species": ["W", "W", "Ir", "Ir", "Ir", "Ir", "W", "Ir", "Al", "Al", "Al", "N", "N", "N", "Al", "Al", "Al", "N", "N", "N", "Al", "Al", "Al", "N", "N", "N", "Al", "Al", "Al", "N", "N", "N", "Al", "Al", "Al", "N", "N", "N", "Al", "Al", "Al", "N", "N", "N", "Al", "Al", "Al", "N", "N", "N", "Al", "Al", "Al", "N", "N", "N", "Al", "Al", "Al", "N", "N", "N", "W", "W", "Ir", "Ir", "Ir", "Ir", "W", "W", "W", "W", "Ir", "Ir", "Ir", "Ir", "W", "W"], "cartesian_positions_angstrom": [[-0.164, 2.752, -15.438], [2.193, 1.462, -15.435], [-2.491, 1.443, -14.733], [-0.149, 0.084, -14.714], [-1.319, 3.442, -12.973], [1.018, 2.109, -12.983], [-1.334, 0.769, -12.492], [-3.663, 2.112, -12.436], [1.459, 2.701, -10.353], [-1.609, 2.765, -10.351], [-4.555, 2.63, -10.186], [-1.539, 0.888, -9.83], [-0.041, 3.544, -9.596], [1.57, 0.954, -9.596], [-1.554, 0.897, -7.816], [-0.008, 3.567, -7.734], [1.566, 0.914, -7.734], [-0.01, 0.006, -7.19], [1.571, 2.707, -7.162], [-1.559, 2.665, -7.162], [-1.555, 2.679, -5.267], [-0.006, 0.004, -5.28], [1.562, 2.697, -5.267], [1.551, 0.897, -4.687], [-1.549, 0.895, -4.67], [-0.001, 3.588, -4.687], [1.553, 0.897, -2.781], [-1.553, 0.897, -2.781], [0.0, 3.586, -2.781], [-1.553, 2.69, -2.193], [0.0, 0.0, -2.193], [1.553, 2.69, -2.193], [-1.553, 2.69, -0.294], [0.0, 0.0, -0.294], [1.553, 2.69, -0.294], [1.553, 0.897, 0.294], [-1.553, 0.897, 0.294], [0.0, 3.586, 0.294], [1.553, 0.897, 2.193], [-1.553, 0.897, 2.193], [0.0, 3.586, 2.193], [-1.553, 2.69, 2.781], [0.0, 0.0, 2.781], [1.553, 2.69, 2.781], [-1.555, 2.689, 4.675], [-0.001, 0.002, 4.675], [1.551, 2.69, 4.693], [1.553, 0.888, 5.272], [-1.547, 0.9, 5.272], [-0.013, 3.593, 5.268], [-1.539, 0.902, 7.173], [-3.104, 3.57, 7.173], [-0.024, 3.599, 7.167], [1.539, 2.697, 7.678], [-1.553, 2.681, 7.799], [0.007, 0.002, 7.799], [1.534, 2.699, 9.528], [-1.597, 2.646, 9.735], [0.014, 0.059, 9.735], [0.006, 3.581, 10.222], [1.593, 0.997, 10.234], [3.037, 3.499, 10.234], [2.46, 2.16, 12.099], [0.179, 3.495, 12.219], [-2.15, 2.14, 12.88], [0.176, 0.794, 12.877], [-0.996, 4.159, 14.516], [1.349, 2.806, 14.519], [-0.988, 1.47, 15.21], [-3.32, 2.81, 15.221], [0.174, 3.482, 16.921], [2.498, 2.144, 16.911], [0.172, 0.793, 17.615], [-2.155, 2.142, 17.616], [1.337, 2.812, 19.321], [-0.992, 4.159, 19.321], [-0.991, 1.468, 20.036], [-3.322, 2.811, 20.003]]}}, {"contact_face": "(110)", "contact_strains_percent": [2.6, -3.5], "area_angstrom2": 50.1, "formula": "Al54Ir23N54W21", "electron_barrier_eV": 3.33, "hole_barrier_eV": 2.28, "interface_energy_J_per_m2": 3.28, "rough_electron_barrier_at_the_opposite_face_eV": 2.7, "k_mesh": [6, 4, 1], "largest_force_eV_per_angstrom": 0.056, "relaxation_settled": true, "thickest_mixed_layer_angstrom": 0.0, "contact_atoms": 44, "contact_atoms_over_3.6_angstrom_from_the_semiconductors": 29, "structure_from_the_learned_potential": {"lattice_angstrom": [[4.659, 2.69, 0.0], [-4.659, 8.069, 0.0], [0.647, 0.53, 36.107]], "species": ["Ir", "W", "Ir", "W", "Ir", "W", "W", "Ir", "W", "Ir", "Ir", "Ir", "Al", "Al", "Al", "Al", "Al", "Al", "N", "N", "N", "N", "N", "N", "Al", "Al", "Al", "Al", "Al", "Al", "N", "N", "N", "N", "N", "N", "Al", "Al", "Al", "Al", "Al", "Al", "N", "N", "N", "N", "N", "N", "Al", "Al", "Al", "Al", "Al", "Al", "N", "N", "N", "N", "N", "N", "Al", "Al", "Al", "Al", "Al", "Al", "N", "N", "N", "N", "N", "N", "Al", "Al", "Al", "Al", "Al", "Al", "N", "N", "N", "N", "N", "N", "Al", "Al", "Al", "Al", "Al", "Al", "N", "N", "N", "N", "N", "N", "Al", "Al", "Al", "Al", "Al", "Al", "N", "N", "N", "N", "N", "N", "Al", "Al", "Al", "Al", "Al", "Al", "N", "N", "N", "N", "N", "N", "W", "Ir", "Ir", "W", "W", "Ir", "Ir", "W", "W", "Ir", "W", "Ir", "W", "W", "Ir", "Ir", "W", "W", "Ir", "Ir", "W", "W", "Ir", "Ir", "W", "W", "Ir", "Ir", "W", "W", "Ir", "Ir"], "cartesian_positions_angstrom": [[-3.179, 6.047, -14.676], [-1.265, 7.989, -14.653], [-0.765, 2.11, -14.6], [1.235, 4.023, -14.594], [1.723, 1.612, -13.403], [-0.236, 10.503, -13.421], [1.844, 6.373, -13.372], [-0.694, 5.572, -13.208], [-0.11, 3.338, -12.371], [-0.045, 8.067, -12.361], [2.622, 3.991, -12.319], [-2.652, 7.181, -12.335], [-0.037, 5.51, -10.444], [-4.556, 8.015, -10.36], [1.638, 2.654, -10.28], [-3.108, 5.443, -10.258], [3.014, 5.345, -10.21], [-1.552, 8.036, -10.183], [-0.008, 3.6, -9.887], [1.512, 6.306, -9.689], [1.564, 0.913, -9.637], [3.18, 3.542, -9.667], [-0.012, 8.979, -9.594], [-1.542, 6.238, -9.589], [0.003, 3.602, -7.812], [1.53, 6.289, -7.764], [1.55, 0.895, -7.733], [3.13, 3.572, -7.743], [-1.553, 6.262, -7.706], [-0.004, 8.968, -7.7], [-1.545, 2.7, -7.242], [1.543, 2.707, -7.214], [0.01, 5.359, -7.183], [-1.56, 8.065, -7.154], [1.547, 8.06, -7.15], [-4.653, 8.072, -7.148], [1.553, 8.064, -5.251], [-1.554, 8.069, -5.251], [3.109, 5.384, -5.289], [0.005, 5.371, -5.266], [0.001, 0.003, -5.248], [1.548, 2.696, -5.277], [0.0, 8.966, -4.679], [1.553, 0.905, -4.686], [1.557, 6.268, -4.692], [-1.549, 6.272, -4.686], [3.1, 3.592, -4.7], [-0.004, 3.581, -4.693], [0.0, 8.966, -2.781], [1.553, 0.897, -2.781], [1.553, 6.276, -2.781], [-1.553, 6.276, -2.781], [3.106, 3.586, -2.781], [0.0, 3.586, -2.781], [1.553, 8.069, -2.193], [-1.553, 8.069, -2.193], [3.106, 5.38, -2.193], [0.0, 5.38, -2.193], [0.0, 0.0, -2.193], [1.553, 2.69, -2.193], [1.553, 8.069, -0.294], [-1.553, 8.069, -0.294], [3.106, 5.38, -0.294], [0.0, 5.38, -0.294], [0.0, 0.0, -0.294], [1.553, 2.69, -0.294], [0.0, 8.966, 0.294], [1.553, 0.897, 0.294], [1.553, 6.276, 0.294], [-1.553, 6.276, 0.294], [3.106, 3.586, 0.294], [0.0, 3.586, 0.294], [0.0, 8.966, 2.193], [1.553, 0.897, 2.193], [1.553, 6.276, 2.193], [-1.553, 6.276, 2.193], [3.106, 3.586, 2.193], [0.0, 3.586, 2.193], [1.553, 8.069, 2.781], [-1.553, 8.069, 2.781], [3.106, 5.38, 2.781], [0.0, 5.38, 2.781], [0.0, 0.0, 2.781], [1.553, 2.69, 2.781], [1.551, 8.076, 4.68], [-1.55, 8.068, 4.69], [3.11, 5.381, 4.681], [-0.003, 5.385, 4.672], [0.002, -0.008, 4.674], [1.557, 2.685, 4.672], [0.0, 8.966, 5.307], [1.548, 0.89, 5.276], [1.547, 6.283, 5.258], [-1.557, 6.275, 5.294], [3.112, 3.577, 5.261], [0.012, 3.593, 5.259], [1.542, 6.282, 7.142], [3.113, 3.573, 7.148], [0.03, 3.601, 7.147], [1.538, 0.891, 7.169], [-1.559, 6.272, 7.2], [-0.003, 8.969, 7.222], [-1.542, 2.7, 7.656], [1.571, 2.675, 7.755], [-1.576, 8.077, 7.788], [0.009, 5.387, 7.782], [1.55, 8.045, 7.816], [4.648, 2.702, 7.828], [-1.507, 2.709, 9.493], [-1.635, 8.082, 9.673], [1.596, 2.675, 9.659], [0.048, 5.38, 9.694], [1.597, 7.98, 9.722], [-0.042, 0.086, 9.752], [0.028, 3.568, 10.102], [-1.532, 6.284, 10.191], [-0.021, 8.949, 10.221], [3.044, 3.705, 10.253], [1.644, 6.162, 10.312], [1.509, 0.909, 10.392], [2.357, 4.879, 12.047], [0.258, 3.02, 12.106], [-1.977, 6.708, 12.155], [0.047, 8.916, 12.186], [1.036, 0.63, 12.954], [3.012, 2.47, 13.169], [0.64, 6.544, 13.277], [-1.419, 4.585, 13.332], [1.129, 4.113, 14.378], [-0.9, 2.136, 14.374], [-1.334, 8.088, 14.438], [-3.267, 6.231, 14.495], [-0.412, 10.519, 15.535], [1.935, 6.482, 15.619], [1.581, 1.698, 15.527], [-0.728, 5.728, 15.607], [-0.221, 3.335, 16.76], [-2.57, 7.392, 16.799], [2.437, 4.087, 16.769], [0.088, 8.129, 16.786], [-1.718, 9.775, 17.931], [0.624, 5.722, 17.975], [0.273, 0.944, 17.929], [-2.042, 4.971, 17.976], [3.13, 5.288, 19.134], [0.768, 9.308, 19.124], [1.137, 3.355, 19.134], [-1.207, 7.368, 19.134], [-3.016, 9.034, 20.3], [-0.697, 4.968, 20.378], [3.656, 2.877, 20.334], [1.276, 6.913, 20.354]]}, "structure_relaxed_in_r2scan": {"lattice_angstrom": [[4.659, 2.69, 0.0], [-4.659, 8.069, 0.0], [0.691, 0.479, 36.113]], "species": ["Ir", "W", "Ir", "W", "Ir", "W", "W", "Ir", "W", "Ir", "Ir", "Ir", "Al", "Al", "Al", "Al", "Al", "Al", "N", "N", "N", "N", "N", "N", "Al", "Al", "Al", "Al", "Al", "Al", "N", "N", "N", "N", "N", "N", "Al", "Al", "Al", "Al", "Al", "Al", "N", "N", "N", "N", "N", "N", "Al", "Al", "Al", "Al", "Al", "Al", "N", "N", "N", "N", "N", "N", "Al", "Al", "Al", "Al", "Al", "Al", "N", "N", "N", "N", "N", "N", "Al", "Al", "Al", "Al", "Al", "Al", "N", "N", "N", "N", "N", "N", "Al", "Al", "Al", "Al", "Al", "Al", "N", "N", "N", "N", "N", "N", "Al", "Al", "Al", "Al", "Al", "Al", "N", "N", "N", "N", "N", "N", "Al", "Al", "Al", "Al", "Al", "Al", "N", "N", "N", "N", "N", "N", "W", "Ir", "Ir", "W", "W", "Ir", "Ir", "W", "W", "Ir", "W", "Ir", "W", "W", "Ir", "Ir", "W", "W", "Ir", "Ir", "W", "W", "Ir", "Ir", "W", "W", "Ir", "Ir", "W", "W", "Ir", "Ir"], "cartesian_positions_angstrom": [[-3.157, 6.123, -14.682], [-1.25, 8.037, -14.686], [-0.765, 2.179, -14.619], [1.19, 4.11, -14.628], [1.706, 1.656, -13.453], [-0.222, 10.579, -13.422], [1.829, 6.444, -13.462], [-0.741, 5.61, -13.229], [-0.089, 3.361, -12.406], [-0.024, 8.106, -12.416], [2.58, 4.041, -12.388], [-2.653, 7.275, -12.374], [-0.028, 5.498, -10.442], [-4.57, 8.05, -10.348], [1.655, 2.693, -10.286], [-3.115, 5.435, -10.29], [3.012, 5.312, -10.224], [-1.55, 8.044, -10.189], [-0.022, 3.59, -9.876], [1.521, 6.303, -9.69], [1.568, 0.936, -9.64], [3.187, 3.541, -9.602], [-0.008, 8.989, -9.608], [-1.544, 6.239, -9.605], [-0.002, 3.594, -7.836], [1.534, 6.286, -7.783], [1.549, 0.9, -7.749], [3.131, 3.568, -7.728], [-1.554, 6.258, -7.733], [-0.002, 8.969, -7.724], [-1.548, 2.701, -7.218], [1.538, 2.707, -7.193], [0.008, 5.357, -7.186], [-1.559, 8.063, -7.158], [1.547, 8.06, -7.153], [-4.645, 8.066, -7.133], [1.552, 8.062, -5.261], [-1.554, 8.068, -5.261], [3.109, 5.386, -5.291], [0.004, 5.369, -5.277], [0.004, -0.0, -5.249], [1.544, 2.695, -5.278], [0.001, 8.963, -4.674], [1.556, 0.903, -4.679], [1.554, 6.267, -4.687], [-1.549, 6.271, -4.685], [3.1, 3.593, -4.694], [-0.004, 3.583, -4.684], [0.0, 8.966, -2.781], [1.553, 0.897, -2.781], [1.553, 6.276, -2.781], [-1.553, 6.276, -2.781], [3.106, 3.586, -2.781], [0.0, 3.586, -2.781], [1.553, 8.069, -2.193], [-1.553, 8.069, -2.193], [3.106, 5.38, -2.193], [0.0, 5.38, -2.193], [0.0, 0.0, -2.193], [1.553, 2.69, -2.193], [1.553, 8.069, -0.294], [-1.553, 8.069, -0.294], [3.106, 5.38, -0.294], [0.0, 5.38, -0.294], [0.0, 0.0, -0.294], [1.553, 2.69, -0.294], [0.0, 8.966, 0.294], [1.553, 0.897, 0.294], [1.553, 6.276, 0.294], [-1.553, 6.276, 0.294], [3.106, 3.586, 0.294], [0.0, 3.586, 0.294], [0.0, 8.966, 2.193], [1.553, 0.897, 2.193], [1.553, 6.276, 2.193], [-1.553, 6.276, 2.193], [3.106, 3.586, 2.193], [0.0, 3.586, 2.193], [1.553, 8.069, 2.781], [-1.553, 8.069, 2.781], [3.106, 5.38, 2.781], [0.0, 5.38, 2.781], [0.0, 0.0, 2.781], [1.553, 2.69, 2.781], [1.55, 8.074, 4.684], [-1.554, 8.068, 4.695], [3.108, 5.381, 4.686], [-0.005, 5.385, 4.677], [0.001, -0.008, 4.68], [1.556, 2.684, 4.678], [0.001, 8.964, 5.292], [1.546, 0.89, 5.274], [1.546, 6.282, 5.256], [-1.559, 6.274, 5.286], [3.111, 3.58, 5.252], [0.012, 3.593, 5.249], [1.542, 6.282, 7.15], [3.112, 3.572, 7.147], [0.028, 3.601, 7.142], [1.537, 0.89, 7.181], [-1.562, 6.269, 7.2], [-0.003, 8.965, 7.208], [-1.537, 2.7, 7.648], [1.566, 2.683, 7.736], [-1.567, 8.072, 7.768], [0.004, 5.384, 7.764], [1.545, 8.048, 7.806], [4.642, 2.689, 7.805], [-1.507, 2.714, 9.498], [-1.627, 8.086, 9.664], [1.592, 2.685, 9.654], [0.04, 5.38, 9.689], [1.584, 7.986, 9.73], [-0.041, 0.079, 9.742], [0.027, 3.574, 10.121], [-1.54, 6.29, 10.186], [-0.024, 8.948, 10.25], [3.045, 3.705, 10.228], [1.637, 6.159, 10.271], [1.515, 0.912, 10.276], [2.321, 4.842, 12.054], [0.231, 2.99, 12.124], [-2.016, 6.73, 12.154], [0.041, 8.932, 12.228], [0.968, 0.632, 13.129], [2.958, 2.468, 13.233], [0.658, 6.552, 13.306], [-1.421, 4.599, 13.348], [1.073, 4.109, 14.377], [-0.955, 2.141, 14.397], [-1.358, 8.075, 14.415], [-3.286, 6.218, 14.516], [-0.416, 10.504, 15.554], [1.937, 6.484, 15.613], [1.568, 1.704, 15.55], [-0.746, 5.739, 15.604], [-0.228, 3.351, 16.786], [-2.542, 7.428, 16.802], [2.447, 4.096, 16.766], [0.094, 8.135, 16.786], [-1.698, 9.788, 17.949], [0.632, 5.734, 17.962], [0.279, 0.96, 17.933], [-2.041, 4.991, 17.967], [3.139, 5.298, 19.115], [0.801, 9.35, 19.116], [1.151, 3.358, 19.123], [-1.175, 7.38, 19.126], [-3.004, 9.035, 20.301], [-0.643, 4.983, 20.338], [3.683, 2.902, 20.333], [1.321, 6.96, 20.317]]}}, {"contact_face": "(100)", "contact_strains_percent": [-2.8, -3.5], "area_angstrom2": 25.1, "formula": "Al27Ir12N27W11", "electron_barrier_eV": 2.87, "hole_barrier_eV": 2.74, "interface_energy_J_per_m2": 2.78, "rough_electron_barrier_at_the_opposite_face_eV": 3.15, "k_mesh": [6, 6, 1], "largest_force_eV_per_angstrom": 0.033, "relaxation_settled": true, "thickest_mixed_layer_angstrom": 0.0, "contact_atoms": 23, "contact_atoms_over_3.6_angstrom_from_the_semiconductors": 16, "structure_from_the_learned_potential": {"lattice_angstrom": [[4.659, 2.69, 0.0], [-4.659, 2.69, 0.0], [1.633, 0.61, 36.369]], "species": ["Ir", "Ir", "W", "W", "W", "Ir", "W", "Ir", "Al", "Al", "Al", "N", "N", "N", "Al", "Al", "Al", "N", "N", "N", "Al", "Al", "Al", "N", "N", "N", "Al", "Al", "Al", "N", "N", "N", "Al", "Al", "Al", "N", "N", "N", "Al", "Al", "Al", "N", "N", "N", "Al", "Al", "Al", "N", "N", "N", "Al", "Al", "Al", "N", "N", "N", "Al", "Al", "Al", "N", "N", "N", "W", "Ir", "Ir", "W", "W", "Ir", "Ir", "Ir", "Ir", "W", "W", "Ir", "Ir", "W", "W"], "cartesian_positions_angstrom": [[-0.564, 1.456, -15.058], [1.749, 2.808, -15.022], [-0.568, 4.159, -15.031], [-2.899, 2.795, -15.026], [3.253, 2.891, -12.836], [-1.369, 2.877, -12.815], [0.975, 1.459, -12.819], [0.925, 4.231, -12.71], [-1.541, 2.703, -10.293], [1.535, 2.738, -10.296], [0.042, 5.335, -10.288], [-1.534, 0.881, -9.71], [1.548, 0.92, -9.692], [0.001, 3.582, -9.619], [3.11, 3.578, -7.768], [1.549, 0.905, -7.759], [-0.0, 3.584, -7.728], [-1.562, 2.682, -7.187], [0.002, 0.004, -7.175], [1.56, 2.69, -7.173], [-1.557, 2.686, -5.27], [0.001, 0.003, -5.266], [1.557, 2.689, -5.265], [1.554, 0.896, -4.683], [-1.552, 0.896, -4.681], [-0.002, 3.584, -4.69], [1.553, 0.897, -2.781], [-1.553, 0.897, -2.781], [0.0, 3.586, -2.781], [-1.553, 2.69, -2.193], [0.0, 0.0, -2.193], [1.553, 2.69, -2.193], [-1.553, 2.69, -0.294], [0.0, 0.0, -0.294], [1.553, 2.69, -0.294], [1.553, 0.897, 0.294], [-1.553, 0.897, 0.294], [0.0, 3.586, 0.294], [1.553, 0.897, 2.193], [-1.553, 0.897, 2.193], [0.0, 3.586, 2.193], [-1.553, 2.69, 2.781], [0.0, 0.0, 2.781], [1.553, 2.69, 2.781], [-1.553, 2.688, 4.678], [0.002, 0.001, 4.678], [1.554, 2.689, 4.675], [1.554, 0.898, 5.282], [-1.554, 0.894, 5.28], [0.0, 3.585, 5.27], [0.003, 3.585, 7.157], [3.102, 3.583, 7.174], [1.554, 0.901, 7.179], [0.0, 5.368, 7.767], [-1.542, 2.692, 7.769], [1.542, 2.698, 7.793], [-0.002, 0.016, 9.649], [-1.564, 2.674, 9.651], [1.559, 2.691, 9.692], [1.547, 0.891, 10.166], [-1.544, 0.893, 10.193], [-0.005, 3.592, 10.338], [-0.508, 3.871, 12.263], [-2.926, 3.396, 12.244], [-1.381, 0.866, 12.312], [0.227, 0.804, 14.442], [2.522, 2.158, 14.527], [-2.113, 2.18, 14.534], [0.261, 3.48, 14.6], [3.397, 3.408, 16.791], [1.062, 2.066, 16.81], [-1.265, 3.413, 16.784], [1.07, 4.775, 16.81], [-2.086, 2.143, 19.057], [0.241, 3.492, 19.063], [0.244, 0.791, 19.062], [2.579, 2.134, 19.05]]}, "structure_relaxed_in_r2scan": {"lattice_angstrom": [[4.659, 2.69, 0.0], [-4.659, 2.69, 0.0], [1.677, 0.641, 36.426]], "species": ["Ir", "Ir", "W", "W", "W", "Ir", "W", "Ir", "Al", "Al", "Al", "N", "N", "N", "Al", "Al", "Al", "N", "N", "N", "Al", "Al", "Al", "N", "N", "N", "Al", "Al", "Al", "N", "N", "N", "Al", "Al", "Al", "N", "N", "N", "Al", "Al", "Al", "N", "N", "N", "Al", "Al", "Al", "N", "N", "N", "Al", "Al", "Al", "N", "N", "N", "Al", "Al", "Al", "N", "N", "N", "W", "Ir", "Ir", "W", "W", "Ir", "Ir", "Ir", "Ir", "W", "W", "Ir", "Ir", "W", "W"], "cartesian_positions_angstrom": [[-0.562, 1.45, -15.118], [1.755, 2.796, -15.103], [-0.557, 4.138, -15.06], [-2.874, 2.779, -15.019], [3.26, 2.867, -12.94], [-1.364, 2.861, -12.822], [0.967, 1.468, -12.917], [0.922, 4.237, -12.707], [-1.548, 2.706, -10.307], [1.538, 2.733, -10.282], [0.037, 5.339, -10.287], [-1.536, 0.886, -9.701], [1.548, 0.919, -9.682], [-0.005, 3.58, -9.616], [3.111, 3.581, -7.778], [1.549, 0.904, -7.77], [-0.002, 3.585, -7.738], [-1.562, 2.684, -7.177], [0.001, 0.006, -7.169], [1.56, 2.691, -7.168], [-1.557, 2.687, -5.273], [-0.0, 0.004, -5.27], [1.556, 2.69, -5.27], [1.553, 0.897, -4.679], [-1.552, 0.897, -4.677], [-0.002, 3.586, -4.685], [1.553, 0.897, -2.781], [-1.553, 0.897, -2.781], [0.0, 3.586, -2.781], [-1.553, 2.69, -2.193], [0.0, 0.0, -2.193], [1.553, 2.69, -2.193], [-1.553, 2.69, -0.294], [0.0, 0.0, -0.294], [1.553, 2.69, -0.294], [1.553, 0.897, 0.294], [-1.553, 0.897, 0.294], [0.0, 3.586, 0.294], [1.553, 0.897, 2.193], [-1.553, 0.897, 2.193], [0.0, 3.586, 2.193], [-1.553, 2.69, 2.781], [0.0, 0.0, 2.781], [1.553, 2.69, 2.781], [-1.558, 2.688, 4.681], [-0.003, 0.0, 4.681], [1.552, 2.686, 4.678], [1.55, 0.896, 5.277], [-1.558, 0.894, 5.274], [-0.002, 3.583, 5.26], [-0.003, 3.582, 7.153], [3.097, 3.581, 7.176], [1.549, 0.898, 7.181], [-0.005, 5.364, 7.751], [-1.546, 2.69, 7.756], [1.535, 2.696, 7.775], [-0.013, 0.02, 9.647], [-1.58, 2.672, 9.653], [1.55, 2.688, 9.691], [1.535, 0.89, 10.154], [-1.555, 0.894, 10.172], [-0.017, 3.592, 10.326], [-0.51, 3.876, 12.254], [-2.958, 3.425, 12.243], [-1.374, 0.875, 12.3], [0.284, 0.821, 14.436], [2.565, 2.162, 14.523], [-2.063, 2.203, 14.499], [0.315, 3.508, 14.556], [3.437, 3.445, 16.762], [1.107, 2.1, 16.791], [-1.208, 3.438, 16.776], [1.112, 4.791, 16.817], [-2.038, 2.17, 19.068], [0.288, 3.521, 19.088], [0.287, 0.821, 19.031], [2.628, 2.16, 19.009]]}}], "notes_on_the_results": {"notes": ["the search could add or remove atoms at the chemical potentials given, as if from a reservoir, and the interface energy includes what that gained; had the two crystals been their only source, with pure elements left over, the same cells would give 2.98 J/m², or less if those elements reacted in turn"]}, "run_times": ["structure search with the learned potential PET-MAD, 4 runs (77 to 152 atoms): 463 to 1,153 s each on 16 vCPUs (AMD EPYC).", "r²SCAN relaxation in our DFT code, 3 runs (77 to 152 atoms): 101 to 287 s each on 16 vCPUs (AMD EPYC, Intel Xeon).", "r²SCAN single point in our DFT code (78 atoms): 316 s on 16 vCPUs (AMD EPYC).", "r²SCAN single point in our DFT code, 2 runs (77 to 152 atoms): 62 to 147 s each on 16 vCPUs (AMD EPYC)."]}